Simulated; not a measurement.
{"formula": "Ti2CrIr2PdAl2", "space_group": "P-4m2", "property": "magnetocrystalline anisotropy and orbital moments", "method": {"name": "r²SCAN with spin–orbit coupling, in the projected form, by second variation, summed by tetrahedra", "program": "dft", "known_error": "On 20 ferromagnetic metals in our tests, given their measured structures and orders, it had the measured easy direction for 16 and the anisotropy constant within a factor of two for 10, but another order can reverse its sign. r²SCAN has no unique form for spins that can tilt. On 60 random magnets with small cells, in the DFT code but with smearing, older PAW data and coarser k-meshes, the spin–orbit part in its multicollinear form, which we trust less, differed from the projected form's by a median of 21%, and had the other sign for 6. In the projected form, second variation came within 10% of self-consistent runs for 56 of the 58 of those that had both."}, "notes": ["With so heavy an element, second variation can be a third off a self-consistent result.", "The anisotropy is for 0 K, and includes the dipolar energy. We haven't tested the orbital moments against measurements.", "An element's sites are numbered as they come in the structure.", "The remaining notes are on the crystal's structure and ground state.", "r²SCAN puts the magnetic metals Cr, Fe and Co too low in energy beside many of their compounds, so one that has been made can seem unstable, most of all where that element is among its competing phases.", "r²SCAN can give a metal moments that are too large, or that the real one lacks, and can choose the wrong order."], "values": {"anisotropy_constant_MJ_per_m3": -0.68, "anisotropy_energy_meV_per_magnetic_atom": -0.48, "easy_plane_at_right_angles_to": "c", "direction_is_clear_of_the_k_point_error": true, "spin_magnetisation_T": 0.12, "orbital_moments_μB": {"spins along c": {"Ti": -0.014, "Cr": 0.027, "Ir1": 0.003, "Ir2": 0.02, "Pd": 0.009}, "spins along [110]": {"Ti": -0.013, "Cr": 0.047, "Ir1": 0.011, "Ir2": 0.017, "Pd": 0.011}}}, "structure": {"cell": {"a": 4.302, "c": 6.131}, "sites": [["Ti", "2g", 0, 0.5, 0.2419], ["Cr", "1a", 0, 0, 0], ["Ir", "1b", 0.5, 0.5, 0], ["Ir", "1d", 0, 0, 0.5], ["Pd", "1c", 0.5, 0.5, 0.5], ["Al", "2g", 0, 0.5, 0.7496]], "relaxed_in": "r²SCAN", "starting_structure": "a calculated one from the Open Quantum Materials Database"}, "ground_state": {"method": "r²SCAN", "program": "dft", "energy_above_hull_meV_per_atom": 8, "magnetic_order": "ferromagnetic"}, "notes_on_the_results": {"notes": ["Spin–orbit coupling is added to the collinear state by second variation. In r²SCAN the spin moments within atomic spheres are Ti −0.29, Cr 1.88, Ir1 0.04, Ir2 0.05, Pd −0.12 μB.", "The spins lie in the plane at right angles to c. Along c they cost 0.48 meV per magnetic atom more, so K = −0.68 MJ/m³, to within about 0.10 from the k-points and how they are summed.", "In meV per magnetic atom, the energy along [110] less that along c is made of −0.43 from spin–orbit coupling in second variation with smearing, −0.05 from removing the smearing and −0.01 from the dipolar fields between the atoms (without a sample's shape). Half the change in each element's spin–orbit energy is Ti +0.03, Cr +0.03, Ir −0.44, Pd +0.00, Al +0.00. That splits what two elements cause together equally between them, and would add up to the first part if second order were exact.", "Orbital moments are means over a site's atoms, projected on orthogonalised (Löwdin) atomic orbitals, in second variation, and positive where parallel to the atom's spin.", "The anisotropy field 2|K|/M would be 13.9 T, but no field, magnetic hardness or energy product is given as a value where μ₀M is under 0.2 T.", "The dipolar part is summed over the spin density of the run without spin–orbit coupling. It leaves out each atom's field on itself, taking an atom to be all the points that lie nearest to it. With touching spheres as the atoms, it would be +0.00 meV per magnetic atom, in place of −0.01.", "In its projected form, r²SCAN sees the spin density only along the direction that is being tested, so a tilt of the spins away from that direction has no exchange field.", "The finest k-mesh has 11,664 points. The directions' energies are summed on it by tetrahedra, which have no smearing but converge more slowly with the k-mesh. The density, the spin and orbital moments and the elements' shares have a Gaussian smearing of 0.1 eV. The PAW data and the cutoff, of 627 eV, are the defaults of the DFT code."]}, "run_times": {"this_property": ["r²SCAN single point (8 atoms, 432 k-points, spin-polarised): 92 s on 4 vCPUs (Intel Xeon).", "NumPy and SciPy, dipolar sum over the spin density: 5 s on 4 vCPUs (Intel Xeon).", "r²SCAN single point with force-theorem magnetic anisotropy, continued from the converged state, 2 runs (8 atoms, 432 k-points, spin-polarised): 4.2 min (3,456-point k-mesh for the non-self-consistent bands) and 8.8 min (11,664-point k-mesh for the non-self-consistent bands) on 4 vCPUs (Intel Xeon).", "Together these used 58 vCPU-minutes."]}}